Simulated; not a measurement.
{"formula": "BaSr3Mo4O12", "space_group": "P4/nmm", "property": "band gap", "method": {"name": "HSE06, without phonons or spin–orbit coupling", "program": "dft", "known_error": "In our one test on a magnet of a 4d or 5d metal HSE06's gap was about 2 eV wider than the measured one, and in 44 magnetic insulators of 3d metals it missed by 0.7 eV on average."}, "notes": ["Whether the gap is direct is left open, since the calculated cell is nearly 8 copies of a smaller one, whose bands it folds together.", "An atomic sphere holds only a third to three quarters of a 4d or 5d ion's spin.", "The remaining notes are on the crystal's structure and ground state.", "The gap in r²SCAN+U may be too narrow, but a U on Mo or W can also open a gap in a crystal that is really a metal.", "r²SCAN+U can choose the wrong magnetic order, or give one to a crystal that really has none.", "With a U, an order of the d orbitals can distort a crystal far more than it really does."], "caution": "Some of these results are doubtful; see the notes after them.", "values": {"band_gap_eV": 0.76, "gap_type": null, "least_direct_gap_eV": null, "sizes_of_the_largest_moments_within_atomic_spheres_μB": {"Mo": 1.36}}, "structure": {"origin_choice": 2, "cell": {"a": 5.766, "c": 15.84}, "sites": [["Ba", "2a", 0.75, 0.25, 0], ["Sr", "2b", 0.75, 0.25, 0.5], ["Sr", "4f", 0.75, 0.25, 0.2512], ["Mo", "2c", 0.25, 0.25, 0.1279], ["Mo", "2c", 0.25, 0.25, 0.3755], ["Mo", "2c", 0.25, 0.25, 0.6251], ["Mo", "2c", 0.25, 0.25, 0.8714], ["O", "2c", 0.25, 0.25, 0.2561], ["O", "2c", 0.25, 0.25, 0.4953], ["O", "2c", 0.25, 0.25, 0.7523], ["O", "2c", 0.25, 0.25, 0.9936], ["O", "8j", 0.0046, 0.0046, 0.376], ["O", "8j", 0.0048, 0.0048, 0.8695]], "relaxed_in": "r²SCAN+U (U = 2.7 eV on Mo)", "starting_structure": "a guess, made by putting other elements into another crystal's structure, and relaxing or resizing it with learned potentials"}, "ground_state": {"method": "r²SCAN+U", "program": "dft", "energy_above_hull_meV_per_atom": 21, "band_gap_eV": 0.62, "magnetic_order": "ferrimagnetic"}, "notes_on_the_results": {"notes": ["HSE06 can hold up moments and open a false gap in a compound of a 4d or 5d metal that is really a metal, as many ruthenates and molybdates are.", "The remaining notes are on the crystal's structure and ground state.", "The crystal's relaxation began in space group P4/mmm with 20 atoms in the primitive cell, and didn't keep that symmetry.", "The pattern of the opposed spins is in doubt, since the order that was lowest in rougher runs seems to lack a change of structure by which the ground state gained.", "Against the structure on which the magnetic orders were first compared, the lowest one's relaxation shifts atoms by up to 0.12 Å."]}, "run_times": {"this_property": ["HSE06 single point with band energies, 2 runs (40 atoms, 16 k-points, bands at 3 k-points, spin-polarised): 64 to 84 s each on 32 vCPUs (Intel Xeon).", "PBEsol+U single point, 2 runs (40 atoms, 9 k-points, spin-polarised): 19 to 21 s each on 4 vCPUs (Intel Xeon).", "PBEsol+U search for the lowest filling of the orbitals (40 atoms, 9 k-points, spin-polarised, light settings): 12 min on 4 vCPUs (Intel Xeon).", "Together these used 2.1 vCPU-hours."]}}